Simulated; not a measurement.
{"formula": "Ba8PdAu4", "space_group": "R-3m", "property": "Mössbauer parameters", "of": {"nucleus": "197Au"}, "method": {"name": "r²SCAN", "program": "dft", "known_error": "Those of linear gold(I) were 11 to 38% too small, and those of square-planar gold(III) up to 1.9 mm/s off, most of all where the measured one is near zero."}, "notes": ["Spin–orbit coupling is left out, which can move the gradients at and beside Au. In our tests it moved some heavy elements' by next to nothing, and Bi's in Bi₂Se₃ by over half.", "The line was fitted to shifts from −1.47 to +2.45 mm/s, so one outside that range may be further off."], "caution": "Some of these results are doubtful; see the notes after them.", "values": {"sites": {"Au1": {"isomer_shift_mm_per_s": null, "quadrupole_splitting_mm_per_s": 0.25, "Vzz_1e21_V_per_m2": 2.34, "asymmetry": 0, "Vzz_axis": "along c"}, "Au2": {"isomer_shift_mm_per_s": null, "quadrupole_splitting_mm_per_s": 0.54, "Vzz_1e21_V_per_m2": 5.04, "asymmetry": 0.21, "Vzz_axis": "at 37° to its shortest bond (to Ba)"}}}, "structure": {"cell": {"a": 9.413, "c": 22.772}, "sites": [["Ba", "6c", 0, 0, 0.244], ["Ba", "18h", 0.1604, 0.8396, 0.0843], ["Pd", "3a", 0, 0, 0], ["Au", "3b", 0, 0, 0.5], ["Au", "9d", 0.5, 0, 0.5]], "relaxed_in": "r²SCAN", "starting_structure": "a calculated one from the Alexandria database"}, "ground_state": {"method": "r²SCAN", "program": "dft", "energy_above_hull_meV_per_atom": 21, "magnetic_order": "none"}, "notes_on_the_results": {"notes": ["The parameters are for atoms at rest. Velocities are for the γ ray of 77.3 keV. The splitting has the sign of eQVzz, for the ground level's tabulated quadrupole moment Q of +547 mb (Stone, IAEA, INDC(NDS)-0833, 2021). A site's number counts its element's sites in the structure's order.", "At Au1 the isomer shift comes out as +8.44 mm/s.", "At Au1, a coarser mesh of k-points changes the quadrupole splitting by 0.03 mm/s.", "At Au2 the isomer shift comes out as +8.86 mm/s.", "By Löwdin's projections in the DFT code, Au1's d orbitals hold 9.75 electrons, and dxy + dx²−y² − (dxz + dyz)/2 − dz² is 0.00, with z along the axis of Vzz; Au2's d orbitals hold 9.69 electrons, and dxy + dx²−y² − (dxz + dyz)/2 − dz² is 0.00, with z along the axis of Vzz. These counts move charge from anions to cations, so they compare only between sites with like neighbours, and to about 0.03 electron. A positive imbalance makes Vzz more positive, but uneven p orbitals, which aren't counted, often outweigh it.", "The isomer shift is against a source in Pt, from the density at the nucleus by a straight line that is fitted to the measured shifts of 12 sites. It misses those by nearly a fifth of their range, so the shift isn't given as a value."]}, "run_times": {"this_property": ["r²SCAN single point with electric field gradients (13 atoms, 7×7×7 k-mesh): 72 s on 4 vCPUs (Intel Xeon).", "r²SCAN single point with electric field gradients on a coarser k-mesh as a check (13 atoms, 196 k-points): 65 s on 4 vCPUs (Intel Xeon).", "r²SCAN single point (13 atoms, 196 k-points): 19 s on 16 vCPUs (AMD EPYC).", "Together these used 14 vCPU-minutes."]}}